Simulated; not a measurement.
{"formula": "MnFe2GaN", "space_group": "C2/m", "property": "electric field gradients and quadrupole couplings", "method": {"name": "r²SCAN", "program": "dft", "known_error": "In our tests on 74 crystals, none a known magnet or with a U, 83 quadrupole couplings lay typically 10% from the measured ones, but small ones can be far off, and in four salts with nearly degenerate d orbitals Fe's Mössbauer splittings were mostly 1.6 to 3 times too large."}, "notes": ["The gradients are for atoms at rest. Vzz is the tensor's principal value of largest size. A coupling is the size of eQVzz/h, for the isotope's tabulated quadrupole moment Q (Stone, IAEA, INDC(NDS)-0833, 2021).", "The gradients are those of the magnetic state, whose order, uneven filling of the orbitals or slight distortion can give a site a gradient or an asymmetry that the structure's symmetry forbids. Where it makes a site's atoms differ, the largest is given. An NQR line leaves out the hyperfine field of that order, which would split it.", "The remaining notes are on the crystal's structure and ground state.", "r²SCAN can give a metal moments that are too large, or that the real one lacks, and can choose the wrong order."], "caution": "Some of these results are doubtful; see the notes after them.", "structure": {"cell": {"a": 5.549, "b": 5.353, "c": 3.884, "beta": 92.89}, "sites": [["Mn", "2a", 0, 0, 0], ["Fe", "4f", 0.25, 0.25, 0.5], ["Ga", "2b", 0, 0.5, 0], ["N", "2c", 0, 0, 0.5]], "relaxed_in": "r²SCAN", "starting_structure": "a calculated one from the Alexandria database"}, "values": {"sites": {"Mn": {"Vzz_1e21_V_per_m2": -6.72, "asymmetry": 0.21, "isotope": "55Mn", "quadrupole_coupling_size_MHz": 53.7, "highest_NQR_line_MHz": 16.0}, "Fe": {"Vzz_1e21_V_per_m2": -5.23, "asymmetry": 0.3}, "Ga": {"Vzz_1e21_V_per_m2": -2.11, "asymmetry": 0.97, "Vzz_axis": "along b (towards a neighbouring Mn)", "isotope": "69Ga", "quadrupole_coupling_size_MHz": 8.74, "highest_NQR_line_MHz": 5.01}, "N": {"Vzz_1e21_V_per_m2": -0.83, "asymmetry": 0.93, "isotope": "14N", "quadrupole_coupling_size_MHz": 0.41, "highest_NQR_line_MHz": 0.403}}}, "ground_state": {"method": "r²SCAN", "program": "dft", "energy_above_hull_meV_per_atom": 145, "magnetic_order": "antiferromagnetic", "kind_of_order_is_decided_in_this_method": false}, "notes_on_the_results": {"notes": ["By Löwdin's projections, Ga's p orbital along the axis of Vzz holds 0.95 electrons, and the two across it 0.93 each on average. These counts move charge from anions to cations, so they compare only between sites with like neighbours, and to about 0.03 electron. In our tests an imbalance of under 0.2 electron followed the gradient poorly.", "At Mn, Fe and N, a coarser mesh of k-points may change the gradient by up to a quarter, or by 0.04 × 10²¹ V/m² where it is small.", "Where the asymmetry is near 1, Vzz's sign and axis say little.", "The remaining notes are on the crystal's structure and ground state.", "The crystal's relaxation began in space group P4/mmm with 5 atoms in the primitive cell, and didn't keep that symmetry.", "The magnetic order is undecided, since the lowest states are too close to rank with confidence."]}, "run_times": {"this_property": ["r²SCAN single point with electric field gradients, 2 runs (10 atoms, spin-polarised): 83 s (12×12×12 k-mesh) and 2.5 min (15×15×15 k-mesh) on 16 vCPUs (AMD EPYC).", "r²SCAN single point (10 atoms, 9×9×9 k-mesh, spin-polarised): 54 s on 16 vCPUs (AMD EPYC).", "Together these used 77 vCPU-minutes."]}}